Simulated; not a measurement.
{"formula": "La5Cu2Zn", "space_group": "I4/mcm", "property": "a calculation that gave no result", "of": {"calculation": "magnetocrystalline anisotropy", "settings": {"functional": "r2SCAN", "self-consistent": false}}, "method": {"name": "magnetocrystalline anisotropy, for the crystal as relaxed in r²SCAN", "program": "dft"}, "caution": "The crystal's structure or ground state is in some doubt; see the notes after the results.", "structure": {"cell": {"a": 8.369, "c": 12.69}, "sites": [["La", "4c", 0, 0, 0], ["La", "16l", 0.1597, 0.6597, 0.1459], ["Cu", "8h", 0.3775, 0.8775, 0], ["Zn", "4a", 0, 0, 0.25]], "relaxed_in": "r²SCAN", "starting_structure": "a calculated one from the Alexandria database"}, "ground_state": {"method": "r²SCAN", "program": "dft", "energy_above_hull_meV_per_atom": 33, "magnetic_order": "ferromagnetic", "kind_of_order_is_decided_in_this_method": false}, "notes_on_the_results": {"notes": ["The anisotropy is not settled, since the spins' response to spin–orbit coupling could not be solved.", "The remaining notes are on the crystal's structure and ground state.", "The magnetic order is undecided, since a rougher run with opposed spins, which are slight within the atomic spheres, ended near or below parallel spins and wasn't followed up. DFT often gives a metal weak moments that the real one lacks, so this one's may not be real."]}, "run_times": {"this_calculation": ["r²SCAN single point with force-theorem magnetic anisotropy, stopped by an error (16 atoms, 5×5×5 k-mesh, spin-polarised): 2.2 min on 16 vCPUs (Intel Xeon)."]}}